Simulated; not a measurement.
{"formula": "K6Mg2O5", "space_group": "C2/m", "property": "relaxed structure and formation energy", "method": {"name": "r²SCAN", "program": "dft", "known_error": "On oxides and halides in our tests, it missed measured formation enthalpies by 0.07 eV per atom and volumes by 1% on average. Its competing phases and elements may have used any of our builds. Put on one zero, their energies agreed within 0.13 meV per atom in nine of ten, but about one magnetic run in fifty ended in another state."}, "notes": ["The hull is built from a list of measured and predicted phases of these elements, in the same method. Most of those were relaxed by a learned potential and then loosely by DFT, which in a few left the potential's cell as it was.", "A label such as K1 counts that element's sites, in the structure's order.", "The formation energy is relative to bcc K, hcp Mg and O₂ molecules.", "The gap in r²SCAN is typically 20 to 30% too narrow, by our tests."], "structure": {"cell": {"a": 6.594, "b": 12.006, "c": 6.651, "beta": 94.36}, "sites": [["K", "4g", 0, 0.2343, 0], ["K", "4h", 0, 0.2284, 0.5], ["K", "4i", 0.3391, 0, 0.3256], ["Mg", "4i", 0.2092, 0, 0.8179], ["O", "2a", 0, 0, 0], ["O", "8j", 0.187, 0.3656, 0.2789]], "relaxed_in": "r²SCAN", "before_relaxation": {"source": "a calculated one from the Open Quantum Materials Database", "space_group": "Cm", "cell": {"a": 6.779, "b": 11.634, "c": 6.641, "beta": 90.45}, "sites": [["K", "2a", 0, 0, 0], ["K", "2a", 0.3016, 0, 0.3369], ["K", "4b", 0.1416, 0.2812, 0.1673], ["K", "4b", 0.1454, 0.262, 0.6614], ["Mg", "2a", 0.427, 0, 0.8337], ["Mg", "2a", 0.8423, 0, 0.4728], ["O", "2a", 0.5989, 0, 0.6102], ["O", "4b", 0.3318, 0.1384, 0.9453], ["O", "4b", 0.4577, 0.3614, 0.387]]}}, "values": {"formation_energy_eV_per_atom": -1.651, "energy_above_hull_meV_per_atom": 86, "cohesive_energy_eV_per_atom": 3.4, "band_gap_eV": 2.24, "gap_is_direct": true, "least_direct_gap_eV": 2.24, "density_g_per_cm3": 2.3, "volume_Å3_per_atom": 20.19, "magnetic_order": "none", "dimensions_of_bonding": 3, "is_polar": false, "nearest_neighbours_Å": {"Mg–O": 1.89, "K–O": 2.58}, "neighbours": {"K1": "5 O (2 at 2.66, 1 at 2.81 and 2 at 3.12 Å)", "K2": "4 O (2 at 2.58 and 2 at 2.69 Å) [KO₄, with angles of 101, 110 and 130°]", "K3": "5 O (2 at 2.84, 1 at 2.99 and 2 at 3.10 Å) and 1 K at 3.02 Å", "Mg": "3 O (2 at 1.89 and 1 at 1.90 Å) [MgO₃ trigonal plane]", "O1": "2 Mg at 1.90 Å (180° apart) and 4 K (2 at 2.81 and 2 at 2.99 Å)", "O2": "1 Mg at 1.89 Å and 6 K at 2.58 to 3.12 Å"}, "shortest_distances_of_other_pairs_Å": {"K–Mg": 3.2, "Mg–Mg": 3.81}, "lowest_mixture_of_other_formulas": [{"formula": "K6MgO4", "space_group": "P6_3mc", "share_of_atoms": 0.846, "formation_energy_eV_per_atom": -1.512, "structure_is_from": "the Materials Project"}, {"formula": "MgO", "space_group": "Fm-3m", "share_of_atoms": 0.154, "formation_energy_eV_per_atom": -2.973, "structure_is_from": "the Materials Project"}], "energy_above_that_mixture_meV_per_atom": 86}, "notes_on_the_results": {"notes": ["DFT reaches this structure both by itself and after a learned potential has taken the relaxation's first steps. No distortion of lower symmetry was looked for, except any that an order of spins or orbitals brings, so the crystal may be unstable against one.", "The crystal's relaxation began in space group Cm with 13 atoms in the primitive cell, and ended within 0.03 Å of the higher symmetry of space group C2/m.", "Through its 3 O, Mg shares a corner with 1 Mg (Mg–O–Mg 180°). That count leaves out K.", "No other structure of this formula was found to lie lower.", "No moments survive from a start with parallel spins.", "The band gap is direct, at Γ."]}, "run_times": {"relaxation_and_ground_state": ["The learned potential PET-MAD, first guess at the structure, which DFT may not use (13 atoms): 10 s on 4 vCPUs (AMD EPYC).", "r²SCAN single point, 2 runs (13 atoms, spin-polarised): 27 s (32 k-points) and 30 s (36 k-points) on 4 vCPUs (Intel Xeon).", "r²SCAN relaxation, 2 runs (13 atoms, 6 steps): 17 s (3×3×3 k-mesh) and 32 s (36 k-points) on 4 vCPUs (Intel Xeon).", "r²SCAN relaxation (13 atoms, 144 k-points, 2 steps): 16 s on 16 vCPUs (Intel Xeon).", "r²SCAN single point with band energies (13 atoms, 36 k-points, bands at 92 k-points): 14 s on 16 vCPUs (Intel Xeon).", "r²SCAN single point with band energies (13 atoms, 36 k-points, bands at 18 k-points): 22 s on 4 vCPUs (Intel Xeon).", "Together these used 17 vCPU-minutes."]}}